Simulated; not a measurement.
{"formula": "Cu3P2S8", "space_group": "P-3m1", "property": "lattice thermal conductivity", "of": {"temperature_K": 300}, "method": {"name": "the phonons' Boltzmann equation with three-phonon, four-phonon and isotope scattering but none by electrons or spins, and wave-like tunnelling between branches, on forces from r²SCAN+rVV10", "program": "The DFT code, phono3py 4.13 and FourPhonon 1.3, with our own scripts for the force constants", "known_error": "In our tests near 300 K, some in PBEsol, crystals that were too anharmonic for this method or had imaginary modes came out at 0.3 to 4 times the measured value."}, "notes": ["The crystal is taken as perfectly ordered, and any mixing of its elements on one kind of site, as in a solid solution, would usually lower the conductivity, and greatly if their masses differ widely.", "The forces are those of the ferromagnetic state that was calculated, at 0 K. Heat that the spins carry is left out, and so is their scattering of phonons. That scattering would lower the lattice's part, above all where the spins are disordered. In r²SCAN+rVV10 the crystal has no gap, or one of under 0.1 eV. Heat that electrons carry, which is most of a good metal's, is left out, and so is their scattering of phonons. In our test, InAs, InSb and black phosphorus, whose calculated gaps are under 0.1 eV, came within 13% of their measured conductivities. Cu, TiC and θ-TaN came within 15% of the lattice's part in published calculations that have that scattering, but W was 4 times as high. Al was about 2 to 3.5 times as high as published even without it. TiN, HfN, TaC and NbC, which were checked for their high values, were 4 to 9 times as high as published lattice parts.", "An element's sites are numbered in the order in which the structure lists them.", "The supercells' electrons are smeared by 0.2 eV, which weakens any anomaly that comes from the Fermi surface.", "Wavevectors q are in the reciprocal axes of the conventional cell.", "The remaining notes are on the crystal's structure and ground state.", "r²SCAN+rVV10 can give a metal moments that are too large, or that the real one lacks, and can choose the wrong order."], "caution": "Some of these results are doubtful; see the notes after them.", "structure": {"cell": {"a": 7.296, "c": 5.901}, "sites": [["Cu", "3e", 0.5, 0, 0], ["P", "2d", "1/3", "2/3", 0.367], ["S", "2d", "1/3", "2/3", 0.7001], ["S", "6i", 0.1855, 0.8145, 0.2136]], "relaxed_in": "r²SCAN+rVV10", "starting_structure": "a calculated one from the Open Quantum Materials Database"}, "values": {"conductivity_W_per_m_K": null}, "ground_state": {"method": "r²SCAN+rVV10", "program": "dft", "energy_above_hull_meV_per_atom": 64, "magnetic_order": "ferromagnetic", "kind_of_order_is_decided_in_this_method": false}, "notes_on_the_results": {"notes": ["The conductivity isn't settled, since at 300 K the calculated widths of its phonons are on average 11.8% of their frequencies, and we trust this perturbation theory only up to 8%. Without four-phonon scattering, whose calculated rates are unsure once they are so high, the mean width would be 3.5%. The fitted force constants give no imaginary phonon.", "The solution itself came to 0.52 W/(m K), as a mean over directions. That and the figures below may be far off, and count as no values. In our tests, crystals that were too anharmonic mostly came out at 0.4 to 0.9 times their measured conductivities, but CuI at 4 times. The force constants were fitted to the forces in 88 randomly displaced supercells, without the long-range forces of Born charges, which need a gap.", "By direction, the solution came to 0.54 W/(m K) in the plane of a and b, and 0.48 along c.", "The heat capacity is 1.73 MJ/(m³ K). In displacements as large as classical thermal motion's, the cubic forces are 20% of the harmonic ones. The strongest bonds set that figure, which says little of a loosely held atom. Over all the modes, most of which carry little heat, the phonons' widths are on average 11.8% of their frequencies, and would be 3.5% without four-phonon scattering. Four-phonon collisions make 52% of the scattering of those that carry the heat.", "Half of the heat is carried by phonons below 45 cm⁻¹, and nine tenths below 185, in a spectrum that reaches 620 and whose widest gap runs from 286 to 415. Half is carried by free paths of over 2.7 nm, in modes that hold 1.1% of the heat capacity. Half is carried by phonons that are faster than 1.8 km/s, and half by those that live longer than 1.8 ps. These medians follow whichever modes still carry the heat, so more scattering can raise them.", "By frequency, in steps of 25 cm⁻¹ from zero, the shares of the heat are 41, 11, 17, 9, 3, 5, 3, 3, 2 and 1%, with 5% above 250. By branch, counted from the lowest at each wavevector, the first 6 carry 14, 30, 7, 8, 11 and 2%, and the other 33 together 28%.", "These are the 8 modes with the largest shares of the heat on this mesh of 729 wavevectors, each with its number of equivalent wavevectors, its frequency, speed and lifetime, and their joint share: branch 2 at q = (1/9, 0, 0), ×6, 12 cm⁻¹, 2.1 km/s, 53 ps, 16.7%; branch 1 at q = (1/9, 1/9, 0), ×6, 18 cm⁻¹, 1.8 km/s, 26 ps, 4.6%; branch 2 at q = (0, 1/9, 1/9), ×6, 19 cm⁻¹, 2.2 km/s, 9.4 ps, 3.2%; branch 1 at q = (1/9, 0, 0), ×6, 11 cm⁻¹, 1.9 km/s, 12 ps, 3.2%; branch 3 at q = (1/9, 0, 0), ×6, 20 cm⁻¹, 3.4 km/s, 3.6 ps, 2.9%; branch 2 at q = (1/9, 0, 1/9), ×6, 19 cm⁻¹, 2.1 km/s, 8.8 ps, 2.6%; branch 1 at q = (2/9, 0, 0), ×6, 21 cm⁻¹, 1.6 km/s, 15 ps, 2.1%; branch 1 at q = (2/9, 1/9, 0), ×12, 27 cm⁻¹, 1.6 km/s, 5.0 ps, 1.2%. The modes nearest Γ also stand for the longer waves that the mesh misses, so their shares, and those of the lowest frequencies, depend on the mesh. The four-phonon rates are sampled at random, so the lifetime and share of a mode that is scattered mostly that way can be far off.", "It would be 174% higher without four-phonon scattering, the same with one isotope of each element, and the same by relaxation times. The rise without four-phonon scattering is more than those collisions' share suggests, partly since it rests on modes with little other scattering, which are sampled coarsely. Tunnelling between modes gives 43% of it, or 0.22 W/(m K), which is left out of the shares of the heat above. Our own correction for the longest sound waves, which phono3py's mesh samples poorly, gives 7% of the conductivity. In grains of 100 nm, whose walls scatter every phonon, it is 0.47 W/(m K), or 90% as much. That includes 0.22 W/(m K) of tunnelling, which was calculated again with the walls' scattering added to the modes' widths. Of the heat in those grains, tunnelling aside, half is carried below 61 cm⁻¹ and nine tenths below 198, and the lowest three branches carry 42%. With tunnelling, the conductivity within such a grain is 0.48 W/(m K) along a, 0.48 along b and 0.46 along c. Tunnelling isn't calculated again for the mean values without four-phonon scattering and with one isotope of each element, but is held at 0.22 W/(m K).", "By the fitted force constants, the lowest optical mode at Γ is 37 cm⁻¹, with 90% of its kinetic energy on Cu; and the lowest mode of the waves that double the cell, at A, is 5 cm⁻¹, with 82% of its kinetic energy on Cu and 17% on S (11% on S2). Under 40 cm⁻¹ the fit can be off by tens of cm⁻¹, and can hide a weak instability. A mode can be low because its atoms are heavy, so these shares needn't show which atom is held most loosely.", "At 300 K its phonons are strongly damped. Heat then also shifts their frequencies, which is left out, and can change the value by a third or more.", "In its harmonic spectrum, by frozen waves, a mode at Γ or on the zone's boundary is too soft, beside the calculation's noise, to be sure of its frequency or that it's real.", "The remaining notes are on the crystal's structure and ground state.", "The crystal's relaxation moved far from the starting structure.", "The crystal's strongest bonds, judged by their lengths, formed layers before its relaxation, and now form a three-dimensional network.", "The magnetic order is undecided, since the lowest states are too close to rank with confidence.", "The gap depends on the order: in r²SCAN+rVV10 and on the same k-points, another state, with opposed spins and no net moment, has a gap of 0.27 eV.", "The ground state's bands, in r²SCAN+rVV10, touch or overlap only slightly, and that functional can close a real gap."]}, "run_times": {"this_property": ["Drawing of randomly displaced supercells: 2 s on 4 vCPUs (AMD EPYC).", "r²SCAN+rVV10 single point, 92 runs (spin-polarised): from 28 s (39 atoms, 20 k-points) to 7.0 min (65 atoms, 50 k-points) on 16 vCPUs, summing to 2.1 h.", "phono3py and FourPhonon, phonon Boltzmann transport with three-phonon scattering and randomly sampled four-phonon processes, after a fit of force constants to given forces (13 atoms, 729 three-phonon q-points): 3.8 min on 16 vCPUs (Intel Xeon).", "Together these used 35 vCPU-hours."]}}